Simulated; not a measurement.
{"formula": "Ba2Ag", "space_group": "C2/m", "property": "electric field gradients and quadrupole couplings", "method": {"name": "r²SCAN", "program": "dft", "known_error": "These runs use the DFT code's usual PAW data, as the ground state did."}, "notes": ["The gradients are for atoms at rest. Vzz is the tensor's principal value of largest size. A coupling is the size of eQVzz/h, for the isotope's tabulated quadrupole moment Q (Stone, IAEA, INDC(NDS)-0833, 2021). A site's number counts its element's sites in the structure's order.", "The gradients are those of the magnetic state, whose order, uneven filling of the orbitals or slight distortion can give a site a gradient or an asymmetry that the structure's symmetry forbids. Where it makes a site's atoms differ, the largest is given. An NQR line leaves out the hyperfine field of that order, which would split it."], "caution": "Some of these results are doubtful; see the notes after them.", "structure": {"cell": {"a": 15.395, "b": 4.535, "c": 10.179, "beta": 128.55}, "sites": [["Ba", "4i", 0.0872, 0, 0.3988], ["Ba", "4i", 0.3314, 0, 0.9252], ["Ag", "4i", 0.39, 0, 0.3251]], "relaxed_in": "r²SCAN", "starting_structure": "a calculated one from the Alexandria database"}, "values": {"sites": {"Ba1": {"Vzz_1e21_V_per_m2": 3.89, "asymmetry": 0.62, "Vzz_axis": "at 59° to its shortest bond (to Ag)", "isotope": "137Ba", "quadrupole_coupling_size_MHz": 22.2, "highest_NQR_line_MHz": 11.8}, "Ba2": {"Vzz_1e21_V_per_m2": -1.53, "asymmetry": 0.03, "Vzz_axis": "at 42° to its shortest bond (to Ag)", "isotope": "137Ba", "quadrupole_coupling_size_MHz": 8.71, "highest_NQR_line_MHz": 4.35}, "Ag": {"Vzz_1e21_V_per_m2": -3.8, "asymmetry": 0.3}}}, "ground_state": {"method": "r²SCAN", "program": "dft", "energy_above_hull_meV_per_atom": null, "magnetic_order": "ferromagnetic", "kind_of_order_is_decided_in_this_method": false}, "notes_on_the_results": {"notes": ["At Ag, a coarser mesh of k-points may change the gradient by up to a quarter, or by 0.04 × 10²¹ V/m² where it is small.", "The remaining notes are on the crystal's structure and ground state.", "The magnetic order is undecided, since no order with opposed spins was tried. DFT often gives a metal weak moments that the real one lacks, so this one's may not be real.", "We don't give the energy above the hull, which is in doubt."]}, "run_times": {"this_property": ["r²SCAN single point with electric field gradients (6 atoms, 1,536 k-points, spin-polarised): 1.9 min on 16 vCPUs (Intel Xeon).", "r²SCAN single point with electric field gradients on a coarser k-mesh as a check (6 atoms, 756 k-points, spin-polarised): 96 s on 16 vCPUs (Intel Xeon).", "Together these used 55 vCPU-minutes."]}}